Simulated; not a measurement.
{"formula": "Hf6CrSi2", "space_group": "P-62m", "property": "altermagnetism and spin splitting", "method": {"name": "r²SCAN", "program": "dft", "known_error": "Its classing of a given order agreed with a second analysis for all 137 antiferromagnets in our tests, so it is as sure as the calculated order and structure."}, "notes": ["The values leave out spin–orbit coupling.", "The remaining notes are on the crystal's structure and ground state.", "r²SCAN puts the magnetic metals Cr, Fe and Co too low in energy beside many of their compounds, so one that has been made can seem unstable, most of all where that element is among its competing phases.", "r²SCAN can give a metal moments that are too large, or that the real one lacks, and can choose the wrong order."], "caution": "The crystal's structure or ground state is in some doubt; see the notes after the results.", "values": {"is_altermagnet": false, "largest_spin_moment_within_a_sphere_μB": 2.15}, "structure": {"cell": {"a": 7.357, "c": 3.659}, "sites": [["Hf", "3f", 0.4068, 0, 0], ["Hf", "3g", 0.7448, 0, 0.5], ["Cr", "1a", 0, 0, 0], ["Si", "2d", "1/3", "2/3", 0.5]], "relaxed_in": "r²SCAN", "starting_structure": "a guess, made by putting other elements into a known structure and scaling its cell"}, "ground_state": {"method": "r²SCAN", "program": "dft", "energy_above_hull_meV_per_atom": 145, "magnetic_order": "antiferromagnetic"}, "notes_on_the_results": {"notes": ["In the calculated order, spins are opposed in all of the Cr–Cr pairs at 3.66 Å. The real crystal's pattern can be another.", "It isn't an altermagnet, since a translation takes one spin's atoms to the other's, which makes the two spins' bands the same at every k-point. None of the orders that were searched is one.", "The remaining notes are on the crystal's structure and ground state.", "A non-collinear magnetic order, of which none was calculated, is likely to be lower."]}}